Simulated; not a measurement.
{"formula": "Nd3Au3Bi4", "space_group": "I-43d", "property": "band gap under pressure", "method": {"name": "r²SCAN+rVV10, from cells of slightly less and more volume with the shape and atoms relaxed, at 0 K", "program": "our DFT code", "known_error": "In our tests of r²SCAN on nine mostly stiff crystals without moments, the gap's dE/d ln V was on average 1.0 eV from the measured one and its dE/dP 7 meV per GPa, though a soft crystal's error per GPa can be many times that; none of those tests used our PAW files with 4f in the core."}, "notes": ["With 4f held in the core, the band edges are those of the other electrons, and the real crystal may have a 4f level between them.", "The remaining notes are on the crystal's structure and ground state.", "Nd is calculated as trivalent, with its 4f electrons held in the core, so their moment and levels are left out. Its PAW file is pslibrary's, regenerated with an added f projector that was set by agreement with VASP.", "Without spin–orbit coupling, the gap in r²SCAN+rVV10 of a compound of Pb, Bi or Po can be far wider than the real one, as it is in PbTe and Bi₂Te₃."], "caution": "The crystal's structure or ground state is in some doubt; see the notes after the results.", "structure": {"cell": {"a": 10.212}, "sites": [["Nd", "12a", 0.375, 0, 0.25], ["Au", "12b", 0.875, 0, 0.25], ["Bi", "16c", 0.0887, 0.0887, 0.0887]], "relaxed_in": "r²SCAN+rVV10", "starting_structure": "a calculated one from the Materials Project"}, "values": {"gap_slope_with_pressure_meV_per_GPa": 25.9, "gap_slope_with_log_volume_eV": -2.03, "least_direct_gap_slope_with_log_volume_eV": -1.49, "hydrostatic_bulk_modulus_GPa": 78.5}, "ground_state": {"method": "r²SCAN+rVV10", "program": "our DFT code", "energy_above_hull_meV_per_atom": 0, "band_gap_eV": 0.59, "magnetic_order_without_4f_moments": "none"}, "notes_on_the_results": {"notes": ["With 2% less and more volume (steps of 0.02 in ln V), and the shape and atoms relaxed, the pressure changes by +1.65 and −1.49 GPa, which is a bulk modulus of 78.5 GPa.", "The r²SCAN+rVV10 gap changes by +41 meV when squeezed and by −41 meV when stretched, so dE/d ln V is −2.03 eV and dE/dP is 25.9 meV per GPa.", "The least direct gap changes by +30 meV when squeezed and by −29 meV when stretched, so its dE/d ln V is −1.49 eV and its dE/dP is 19.0 meV per GPa.", "Spin–orbit coupling is left out. With Au or Bi it can narrow the gap or close it, and change its slope.", "The remaining notes are on the crystal's structure and ground state.", "A further run in VASP shows that spin–orbit coupling may open, close or invert a gap in the ground state."]}, "run_times": {"this_property": ["Our DFT code, r²SCAN+rVV10 relaxation in a fixed cell, 3 runs (20 atoms, 5×5×5 k-mesh): from 33 s (1 step) to 46 s (3 steps) on 16 vCPUs (AMD EPYC), summing to 2.1 min.", "Our DFT code, r²SCAN+rVV10 single point with band energies, 5 runs (20 atoms, 4×4×4 k-mesh, bands at 9 k-points): 15 to 19 s each on 16 vCPUs (AMD EPYC), summing to 83 s.", "Together these used 55 vCPU-minutes."]}}